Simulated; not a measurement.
{"formula": "HfTiCAs", "space_group": "P6_3mc", "property": "plasma frequency and Fermi velocity", "method": {"name": "r²SCAN", "program": "The DFT code and BoltzTraP2 26.3.1", "known_error": "In our tests on 28 metals, its plasma frequencies missed the measured ones by 13% in the median and were mostly too high, most of all in the magnets Fe and FeSn, at 1.7 and 2.6 times the measured."}, "notes": ["BoltzTraP2 interpolated the bands from 176 irreducible k-points. The sums over the Fermi surface are at 300 K, without spin–orbit coupling. The plasma frequency is Drude's, unscreened. All electrons are taken to have one mean free path λ, which isn't calculated. Correlations that make electrons heavier are left out."], "structure": {"cell": {"a": 3.346, "c": 12.043}, "sites": [["Hf", "2b", "1/3", "2/3", 0], ["Ti", "2b", "1/3", "2/3", 0.3031], ["C", "2a", 0, 0, 0.3978], ["As", "2b", "1/3", "2/3", 0.6593]], "relaxed_in": "r²SCAN", "starting_structure": "a calculated one from the Open Quantum Materials Database"}, "values": {"plasma_frequency_eV": 4.25, "rms_fermi_velocity_1e5_m_per_s": 3.91, "resistivity_times_mean_free_path_1e-16_ohm_m2": 11.5, "lowest_plasma_frequency_eV": 3.2, "highest_plasma_frequency_eV": 4.69, "resistivity_times_mean_free_path_along_best_axis_1e-16_ohm_m2": 9.52, "resistivity_times_mean_free_path_along_worst_axis_1e-16_ohm_m2": 19.2}, "ground_state": {"method": "r²SCAN", "program": "dft", "energy_above_hull_meV_per_atom": 44, "magnetic_order": "none"}, "notes_on_the_results": {"notes": ["The plasma frequency is 4.69 eV in the ab plane and 3.20 along c, with a root mean square of 4.25. On their own k-mesh, these sums have 0.66 states per eV and atom at the Fermi level.", "The resistivity times λ is 9.52 × 10⁻¹⁶ Ω m² in the ab plane and 19.2 along c, with a harmonic mean of 11.5."]}, "run_times": {"this_property": ["r²SCAN single point with band energies, 2 runs (8 atoms, 576 k-points): 20 s (bands at 72 k-points) and 32 s (bands at 176 k-points) on 4 vCPUs (AMD EPYC).", "r²SCAN single point with band energies (8 atoms, 576 k-points, bands at 320 k-points): 17 s on 16 vCPUs (AMD EPYC).", "BoltzTraP2, band interpolation and Boltzmann transport, 2 runs (8 atoms): 5 s (6 bands, 72 irreducible k-points) and 5 s (7 bands, 176 irreducible k-points) on 4 vCPUs (Intel Xeon).", "Together these used 8.7 vCPU-minutes."]}}